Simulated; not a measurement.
{"series": "Short-range repulsion between Sr and another atom", "what_changes": "the other atom's element", "about": "These values are gathered from the members' own records, and the series may have further members that aren't given here. A pair of members is compared in the methods that have both. The methods disagree on it if two put it in opposite orders, each by more than any stated margin, and it's otherwise too close to tell if one is within that margin. Signs are counted likewise. A percentage is null where the mean size is within the margin. Agreement between methods doesn't show that they're right.", "quantities": [{"quantity": "the closest approach at 10 eV, in Å", "methods_and_checks": [{"for": ["H", "He", "Li", "Be", "B", "C", "N", "O", "F", "Ne", "Na", "Mg", "Al", "Si", "P", "S", "Cl", "Ar", "K", "Ca", "Sc", "Ti", "V", "Cr", "Mn", "Fe", "Co", "Ni", "Cu", "Zn", "Ga", "Ge", "As", "Se", "Br", "Kr", "Rb", "Sr", "Y", "Zr", "Nb", "Mo", "Ru", "Rh", "Pd", "Ag", "Cd", "In", "Sn", "Sb", "Te", "I", "Xe", "Cs", "Ba", "La", "Lu", "Hf", "Ta", "W", "Re", "Os", "Ir", "Pt", "Au", "Hg", "Tl", "Pb", "Bi"], "about": "All-electron calculations in PySCF, spin-unrestricted, with scalar relativity (spin-free X2C), Gaussian nuclei, density fitting and no spin–orbit coupling. The basis is Dyall's uncontracted all-electron triple-zeta one, to which we added even-tempered diffuse functions, and d and f functions in its gaps. It has no counterpoise correction. Of the functionals, r²SCAN is the main one, and only ωB97M-V has a term for dispersion. At each distance r²SCAN searched the spins and the numbers of filled σ, π, δ and φ orbitals, in the like double-zeta basis, with real orbitals and the symmetry C2v. It moved one electron at a time, tried the neighbouring distances' configurations and orbitals, and tried opposite spins on the two atoms. The other methods ranked up to twelve of its configurations within 2 eV of its lowest, in that basis. Its own lowest few and each of theirs were then run in the triple-zeta basis, where each method gives its lowest. They all start from r²SCAN's orbitals, so they can miss a state that it puts higher or lacks, as where Hartree–Fock would part the two spins further, or slide into another of the same symmetry. No solution's stability was tested, so one may be a saddle point, and too high. For each free atom, up to eight within 2 eV were run in every method. A d-block atom was also run from every high-spin filling of its s and d orbitals, and of their hybrids. Under about 100 eV, Hartree–Fock then made a like search of its own for the pair, and gives the lower of its two results. MP2 and CCSD(T) weren't run on that search's states. The turning point of a head-on collision with that energy in the centre-of-mass frame, by interpolating each method's energies. MP2 and CCSD(T) freeze the inner shells of heavy pairs. Hartree–Fock has no correlation, so it's also tallied apart. Pairs of noble gases missed our check against 26 curves of 14 pairs, which were fitted to the scattering of fast beams between 1954 and 1974, and mostly come from one review (Leonas, Sov. Phys. Usp. 15, 266 (1973)). At the middles of those curves, from 0.4 to 78 eV, r²SCAN's closest approach is off by a mean 5.4% (the mark was 5%, the signed mean is +3.7% and the worst 13%), CCSD(T)'s by 5.4% and the ZBL formula's by 9.7%. In its changes between pairs, of a mean 0.61 Å, r²SCAN is off by 21% (the mark was a third), with the right sign in 219 of the 222 over 0.1 Å. Other pairs are unchecked."}, {"for": ["Tc"], "about": "All-electron calculations in PySCF, spin-unrestricted, with scalar relativity (spin-free X2C), Gaussian nuclei, density fitting and no spin–orbit coupling. The basis is Dyall's uncontracted all-electron triple-zeta one, to which we added even-tempered diffuse functions, and d and f functions in its gaps. It has no counterpoise correction. Of the functionals, r²SCAN is the main one, and only ωB97M-V has a term for dispersion. At each distance r²SCAN searched the spins and the numbers of filled σ, π, δ and φ orbitals, in the like double-zeta basis, with real orbitals and the symmetry C2v. It moved one electron at a time, tried the neighbouring distances' configurations and orbitals, and tried opposite spins on the two atoms. The other methods ranked up to twelve of its configurations within 2 eV of its lowest, in that basis. Its own lowest few and each of theirs were then run in the triple-zeta basis, where each method gives its lowest. They all start from r²SCAN's orbitals, so they can miss a state that it puts higher or lacks, as where Hartree–Fock would part the two spins further, or slide into another of the same symmetry. No solution's stability was tested, so one may be a saddle point, and too high. For each free atom, up to eight within 2 eV were run in every method. A d-block atom was also run from every high-spin filling of its s and d orbitals, and of their hybrids. Under about 100 eV, Hartree–Fock then made a like search of its own for the pair, and gives the lower of its two results. MP2 and CCSD(T) weren't run on that search's states. Since r²SCAN doesn't keep Tc's d⁵s², every method, with MP2 and CCSD(T), was also run under about 15 eV from the free atoms' Hartree–Fock orbitals, with Tc in that state and any spins opposed, and gives its lowest result. The turning point of a head-on collision with that energy in the centre-of-mass frame, by interpolating each method's energies. MP2 and CCSD(T) freeze the inner shells of heavy pairs. Hartree–Fock has no correlation, so it's also tallied apart. Pairs of noble gases missed our check against 26 curves of 14 pairs, which were fitted to the scattering of fast beams between 1954 and 1974, and mostly come from one review (Leonas, Sov. Phys. Usp. 15, 266 (1973)). At the middles of those curves, from 0.4 to 78 eV, r²SCAN's closest approach is off by a mean 5.4% (the mark was 5%, the signed mean is +3.7% and the worst 13%), CCSD(T)'s by 5.4% and the ZBL formula's by 9.7%. In its changes between pairs, of a mean 0.61 Å, r²SCAN is off by 21% (the mark was a third), with the right sign in 219 of the 222 over 0.1 Å. Other pairs are unchecked."}], "members": [{"member": "H", "r²SCAN": 1.033, "LDA": 1.029, "PBE0": 1.039, "ωB97M-V": 1.047, "Hartree–Fock": 1.074, "MP2": 1.053, "CCSD(T)": 1.05}, {"member": "He", "r²SCAN": 1.266, "LDA": 1.248, "PBE0": 1.264, "ωB97M-V": 1.269, "Hartree–Fock": 1.287, "MP2": 1.271, "CCSD(T)": 1.272}, {"member": "Li", "r²SCAN": 1.368, "LDA": 1.353, "PBE0": 1.377, "ωB97M-V": 1.384, "Hartree–Fock": 1.414, "MP2": 1.401, "CCSD(T)": 1.39}, {"member": "Be", "r²SCAN": 1.395, "LDA": 1.383, "PBE0": 1.408, "ωB97M-V": 1.432, "Hartree–Fock": 1.441, "MP2": 1.443, "CCSD(T)": 1.443}, {"member": "B", "r²SCAN": 1.346, "LDA": 1.327, "PBE0": 1.353, "ωB97M-V": 1.368, "Hartree–Fock": 1.429, "MP2": 1.374, "CCSD(T)": 1.384}, {"member": "C", "r²SCAN": 1.273, "LDA": 1.251, "PBE0": 1.276, "ωB97M-V": 1.286, "Hartree–Fock": 1.358, "MP2": 1.288, "CCSD(T)": 1.299}, {"member": "N", "r²SCAN": 1.262, "LDA": 1.24, "PBE0": 1.263, "ωB97M-V": 1.272, "Hartree–Fock": 1.35, "MP2": 1.276, "CCSD(T)": 1.285}, {"member": "O", "r²SCAN": 1.235, "LDA": 1.213, "PBE0": 1.236, "ωB97M-V": 1.241, "Hartree–Fock": 1.295, "MP2": 1.241, "CCSD(T)": 1.249}, {"member": "F", "r²SCAN": 1.291, "LDA": 1.272, "PBE0": 1.293, "ωB97M-V": 1.299, "Hartree–Fock": 1.328, "MP2": 1.297, "CCSD(T)": 1.303}, {"member": "Ne", "r²SCAN": 1.508, "LDA": 1.486, "PBE0": 1.508, "ωB97M-V": 1.513, "Hartree–Fock": 1.533, "MP2": 1.515, "CCSD(T)": 1.517}, {"member": "Na", "r²SCAN": 1.634, "LDA": 1.615, "PBE0": 1.64, "ωB97M-V": 1.651, "Hartree–Fock": 1.674, "MP2": 1.653, "CCSD(T)": 1.651}, {"member": "Mg", "r²SCAN": 1.702, "LDA": 1.697, "PBE0": 1.718, "ωB97M-V": 1.746, "Hartree–Fock": 1.759, "MP2": 1.761, "CCSD(T)": 1.75}, {"member": "Al", "r²SCAN": 1.669, "LDA": 1.657, "PBE0": 1.682, "ωB97M-V": 1.697, "Hartree–Fock": 1.73, "MP2": 1.709, "CCSD(T)": 1.71}, {"member": "Si", "r²SCAN": 1.604, "LDA": 1.585, "PBE0": 1.611, "ωB97M-V": 1.619, "Hartree–Fock": 1.693, "MP2": 1.627, "CCSD(T)": 1.637}, {"member": "P", "r²SCAN": 1.6, "LDA": 1.576, "PBE0": 1.605, "ωB97M-V": 1.613, "Hartree–Fock": 1.685, "MP2": 1.627, "CCSD(T)": 1.633}, {"member": "S", "r²SCAN": 1.595, "LDA": 1.574, "PBE0": 1.601, "ωB97M-V": 1.61, "Hartree–Fock": 1.664, "MP2": 1.614, "CCSD(T)": 1.624}, {"member": "Cl", "r²SCAN": 1.622, "LDA": 1.601, "PBE0": 1.625, "ωB97M-V": 1.637, "Hartree–Fock": 1.675, "MP2": 1.635, "CCSD(T)": 1.643}, {"member": "Ar", "r²SCAN": 1.778, "LDA": 1.747, "PBE0": 1.778, "ωB97M-V": 1.788, "Hartree–Fock": 1.828, "MP2": 1.788, "CCSD(T)": 1.794}, {"member": "K", "r²SCAN": 1.824, "LDA": 1.79, "PBE0": 1.831, "ωB97M-V": 1.846, "Hartree–Fock": 1.9, "MP2": 1.859, "CCSD(T)": 1.861}, {"member": "Ca", "r²SCAN": 1.78, "LDA": 1.752, "PBE0": 1.798, "ωB97M-V": 1.827, "Hartree–Fock": 1.909, "MP2": 1.849, "CCSD(T)": 1.856}, {"member": "Sc", "r²SCAN": 1.677, "LDA": 1.647, "PBE0": 1.693, "ωB97M-V": 1.721, "Hartree–Fock": 1.804, "MP2": 1.718, "CCSD(T)": 1.735}, {"member": "Ti", "r²SCAN": 1.62, "LDA": 1.578, "PBE0": 1.629, "ωB97M-V": 1.655, "Hartree–Fock": 1.755, "MP2": 1.636, "CCSD(T)": 1.663}, {"member": "V", "r²SCAN": 1.586, "LDA": 1.545, "PBE0": 1.596, "ωB97M-V": 1.61, "Hartree–Fock": 1.713, "MP2": 1.584, "CCSD(T)": 1.614}, {"member": "Cr", "r²SCAN": 1.582, "LDA": 1.529, "PBE0": 1.595, "ωB97M-V": 1.599, "Hartree–Fock": 1.726, "MP2": 1.566, "CCSD(T)": 1.604}, {"member": "Mn", "r²SCAN": 1.544, "LDA": 1.491, "PBE0": 1.564, "ωB97M-V": 1.583, "Hartree–Fock": 1.785, "MP2": 1.52}, {"member": "Fe", "r²SCAN": 1.478, "LDA": 1.428, "PBE0": 1.499, "ωB97M-V": 1.516, "Hartree–Fock": 1.705, "MP2": 1.392, "CCSD(T)": 1.517}, {"member": "Co", "r²SCAN": 1.439, "LDA": 1.401, "PBE0": 1.458, "ωB97M-V": 1.475, "Hartree–Fock": 1.673, "MP2": 1.385, "CCSD(T)": 1.467}, {"member": "Ni", "r²SCAN": 1.445, "LDA": 1.416, "PBE0": 1.458, "ωB97M-V": 1.47, "Hartree–Fock": 1.633, "MP2": 1.417, "CCSD(T)": 1.459}, {"member": "Cu", "r²SCAN": 1.536, "LDA": 1.519, "PBE0": 1.555, "ωB97M-V": 1.564, "Hartree–Fock": 1.624, "MP2": 1.545, "CCSD(T)": 1.558}, {"member": "Zn", "r²SCAN": 1.686, "LDA": 1.678, "PBE0": 1.711, "ωB97M-V": 1.73, "Hartree–Fock": 1.774, "MP2": 1.731, "CCSD(T)": 1.74}, {"member": "Ga", "r²SCAN": 1.7, "LDA": 1.684, "PBE0": 1.717, "ωB97M-V": 1.733, "Hartree–Fock": 1.766, "MP2": 1.729, "CCSD(T)": 1.738}, {"member": "Ge", "r²SCAN": 1.672, "LDA": 1.652, "PBE0": 1.684, "ωB97M-V": 1.694, "Hartree–Fock": 1.766, "MP2": 1.693, "CCSD(T)": 1.704}, {"member": "As", "r²SCAN": 1.689, "LDA": 1.664, "PBE0": 1.698, "ωB97M-V": 1.709, "Hartree–Fock": 1.777, "MP2": 1.715, "CCSD(T)": 1.721}, {"member": "Se", "r²SCAN": 1.697, "LDA": 1.675, "PBE0": 1.703, "ωB97M-V": 1.717, "Hartree–Fock": 1.773, "MP2": 1.711, "CCSD(T)": 1.723}, {"member": "Br", "r²SCAN": 1.736, "LDA": 1.714, "PBE0": 1.74, "ωB97M-V": 1.754, "Hartree–Fock": 1.792, "MP2": 1.746, "CCSD(T)": 1.757}, {"member": "Kr", "r²SCAN": 1.888, "LDA": 1.856, "PBE0": 1.888, "ωB97M-V": 1.898, "Hartree–Fock": 1.941, "MP2": 1.9, "CCSD(T)": 1.907}, {"member": "Rb", "r²SCAN": 1.934, "LDA": 1.9, "PBE0": 1.938, "ωB97M-V": 1.954, "Hartree–Fock": 2.007, "MP2": 1.959, "CCSD(T)": 1.966}, {"member": "Sr", "r²SCAN": 1.91, "LDA": 1.886, "PBE0": 1.922, "ωB97M-V": 1.953, "Hartree–Fock": 2.022, "MP2": 1.964, "CCSD(T)": 1.974}, {"member": "Y", "r²SCAN": 1.811, "LDA": 1.786, "PBE0": 1.82, "ωB97M-V": 1.849, "Hartree–Fock": 1.911, "MP2": 1.844, "CCSD(T)": 1.861}, {"member": "Zr", "r²SCAN": 1.745, "LDA": 1.711, "PBE0": 1.745, "ωB97M-V": 1.77, "Hartree–Fock": 1.842, "MP2": 1.761, "CCSD(T)": 1.78}, {"member": "Nb", "r²SCAN": 1.707, "LDA": 1.666, "PBE0": 1.705, "ωB97M-V": 1.712, "Hartree–Fock": 1.803, "MP2": 1.696, "CCSD(T)": 1.717}, {"member": "Mo", "r²SCAN": 1.678, "LDA": 1.635, "PBE0": 1.678, "ωB97M-V": 1.682, "Hartree–Fock": 1.826, "MP2": 1.668, "CCSD(T)": 1.692}, {"member": "Tc", "r²SCAN": 1.614, "LDA": 1.577, "PBE0": 1.616, "ωB97M-V": 1.627, "Hartree–Fock": 1.756, "MP2": 1.604, "CCSD(T)": 1.638}, {"member": "Ru", "r²SCAN": 1.562, "LDA": 1.528, "PBE0": 1.567, "ωB97M-V": 1.573, "Hartree–Fock": 1.687, "MP2": 1.54, "CCSD(T)": 1.575}, {"member": "Rh", "r²SCAN": 1.548, "LDA": 1.521, "PBE0": 1.554, "ωB97M-V": 1.562, "Hartree–Fock": 1.64, "MP2": 1.533, "CCSD(T)": 1.56}, {"member": "Pd", "r²SCAN": 1.588, "LDA": 1.569, "PBE0": 1.599, "ωB97M-V": 1.616, "Hartree–Fock": 1.649, "MP2": 1.588, "CCSD(T)": 1.602}, {"member": "Ag", "r²SCAN": 1.703, "LDA": 1.679, "PBE0": 1.715, "ωB97M-V": 1.726, "Hartree–Fock": 1.776, "MP2": 1.705, "CCSD(T)": 1.719}, {"member": "Cd", "r²SCAN": 1.844, "LDA": 1.828, "PBE0": 1.861, "ωB97M-V": 1.874, "Hartree–Fock": 1.909, "MP2": 1.867, "CCSD(T)": 1.879}, {"member": "In", "r²SCAN": 1.85, "LDA": 1.831, "PBE0": 1.862, "ωB97M-V": 1.877, "Hartree–Fock": 1.908, "MP2": 1.871, "CCSD(T)": 1.882}, {"member": "Sn", "r²SCAN": 1.839, "LDA": 1.813, "PBE0": 1.847, "ωB97M-V": 1.856, "Hartree–Fock": 1.926, "MP2": 1.855, "CCSD(T)": 1.868}, {"member": "Sb", "r²SCAN": 1.852, "LDA": 1.82, "PBE0": 1.857, "ωB97M-V": 1.868, "Hartree–Fock": 1.938, "MP2": 1.872, "CCSD(T)": 1.881}, {"member": "Te", "r²SCAN": 1.859, "LDA": 1.83, "PBE0": 1.862, "ωB97M-V": 1.874, "Hartree–Fock": 1.932, "MP2": 1.871, "CCSD(T)": 1.881}, {"member": "I", "r²SCAN": 1.897, "LDA": 1.872, "PBE0": 1.899, "ωB97M-V": 1.915, "Hartree–Fock": 1.956, "MP2": 1.906, "CCSD(T)": 1.919}, {"member": "Xe", "r²SCAN": 2.034, "LDA": 1.998, "PBE0": 2.032, "ωB97M-V": 2.043, "Hartree–Fock": 2.094, "MP2": 2.039, "CCSD(T)": 2.051}, {"member": "Cs", "r²SCAN": 2.048, "LDA": 2.014, "PBE0": 2.051, "ωB97M-V": 2.067, "Hartree–Fock": 2.138, "MP2": 2.079, "CCSD(T)": 2.086}, {"member": "Ba", "r²SCAN": 1.988, "LDA": 1.966, "PBE0": 1.999, "ωB97M-V": 2.028, "Hartree–Fock": 2.099, "MP2": 2.039, "CCSD(T)": 2.048}, {"member": "La", "r²SCAN": 1.893, "LDA": 1.862, "PBE0": 1.901, "ωB97M-V": 1.922, "Hartree–Fock": 2.007, "MP2": 1.933, "CCSD(T)": 1.948}, {"member": "Lu", "r²SCAN": 1.799, "LDA": 1.778, "PBE0": 1.82, "ωB97M-V": 1.846, "Hartree–Fock": 1.906, "MP2": 1.819, "CCSD(T)": 1.847}, {"member": "Hf", "r²SCAN": 1.764, "LDA": 1.738, "PBE0": 1.777, "ωB97M-V": 1.802, "Hartree–Fock": 1.859, "MP2": 1.776, "CCSD(T)": 1.806}, {"member": "Ta", "r²SCAN": 1.727, "LDA": 1.693, "PBE0": 1.734, "ωB97M-V": 1.754, "Hartree–Fock": 1.814, "MP2": 1.726, "CCSD(T)": 1.755}, {"member": "W", "r²SCAN": 1.702, "LDA": 1.663, "PBE0": 1.707, "ωB97M-V": 1.713, "Hartree–Fock": 1.839, "MP2": 1.69, "CCSD(T)": 1.714}, {"member": "Re", "r²SCAN": 1.675, "LDA": 1.64, "PBE0": 1.683, "ωB97M-V": 1.703, "Hartree–Fock": 1.811, "MP2": 1.665, "CCSD(T)": 1.704}, {"member": "Os", "r²SCAN": 1.617, "LDA": 1.584, "PBE0": 1.623, "ωB97M-V": 1.639, "Hartree–Fock": 1.732, "MP2": 1.598, "CCSD(T)": 1.635}, {"member": "Ir", "r²SCAN": 1.593, "LDA": 1.567, "PBE0": 1.598, "ωB97M-V": 1.61, "Hartree–Fock": 1.681}, {"member": "Pt", "r²SCAN": 1.614, "LDA": 1.592, "PBE0": 1.622, "ωB97M-V": 1.634, "Hartree–Fock": 1.687}, {"member": "Au", "r²SCAN": 1.712, "LDA": 1.692, "PBE0": 1.724, "ωB97M-V": 1.737, "Hartree–Fock": 1.782}, {"member": "Hg", "r²SCAN": 1.875, "LDA": 1.855, "PBE0": 1.888, "ωB97M-V": 1.902, "Hartree–Fock": 1.933, "MP2": 1.895, "CCSD(T)": 1.91}, {"member": "Tl", "r²SCAN": 1.889, "LDA": 1.868, "PBE0": 1.9, "ωB97M-V": 1.914, "Hartree–Fock": 1.944, "MP2": 1.907, "CCSD(T)": 1.92}, {"member": "Pb", "r²SCAN": 1.897, "LDA": 1.868, "PBE0": 1.903, "ωB97M-V": 1.91, "Hartree–Fock": 1.974, "MP2": 1.911, "CCSD(T)": 1.924}, {"member": "Bi", "r²SCAN": 1.912, "LDA": 1.877, "PBE0": 1.915, "ωB97M-V": 1.925, "Hartree–Fock": 1.995, "MP2": 1.929, "CCSD(T)": 1.938}], "agreement": {"margin": 0.005, "all methods but Hartree–Fock": {"on_each_member's_sign": {"agree": 70, "disagree": 0}, "on_each_pair's_order": {"agree": 2273, "disagree": 59, "too_close_to_tell": 83}}, "all methods": {"on_each_member's_sign": {"agree": 70, "disagree": 0}, "on_each_pair's_order": {"agree": 2145, "disagree": 203, "too_close_to_tell": 67}}, "LDA against r²SCAN": {"on_each_member's_sign": {"agree": 70, "disagree": 0}, "on_each_pair's_order": {"agree": 2330, "disagree": 13, "too_close_to_tell": 72}, "mean_difference": -0.0266, "mean_absolute_difference_as_percent_of_the_mean_size": 1.6, "mean_absolute_difference_in_changes_between_members_as_percent_of_their_mean_size": 4.9}, "PBE0 against r²SCAN": {"on_each_member's_sign": {"agree": 70, "disagree": 0}, "on_each_pair's_order": {"agree": 2339, "disagree": 4, "too_close_to_tell": 72}, "mean_difference": 0.00826, "mean_absolute_difference_as_percent_of_the_mean_size": 0.5, "mean_absolute_difference_in_changes_between_members_as_percent_of_their_mean_size": 3.1}, "ωB97M-V against r²SCAN": {"on_each_member's_sign": {"agree": 70, "disagree": 0}, "on_each_pair's_order": {"agree": 2326, "disagree": 14, "too_close_to_tell": 75}, "mean_difference": 0.0224, "mean_absolute_difference_as_percent_of_the_mean_size": 1.3, "mean_absolute_difference_in_changes_between_members_as_percent_of_their_mean_size": 5.7}, "MP2 against r²SCAN": {"on_each_member's_sign": {"agree": 67, "disagree": 0}, "on_each_pair's_order": {"agree": 2111, "disagree": 36, "too_close_to_tell": 64}, "mean_difference": 0.0128, "mean_absolute_difference_as_percent_of_the_mean_size": 1.3, "mean_absolute_difference_in_changes_between_members_as_percent_of_their_mean_size": 11.3}, "CCSD(T) against r²SCAN": {"on_each_member's_sign": {"agree": 66, "disagree": 0}, "on_each_pair's_order": {"agree": 2055, "disagree": 21, "too_close_to_tell": 69}, "mean_difference": 0.0297, "mean_absolute_difference_as_percent_of_the_mean_size": 1.8, "mean_absolute_difference_in_changes_between_members_as_percent_of_their_mean_size": 6.9}, "Hartree–Fock against r²SCAN": {"on_each_member's_sign": {"agree": 70, "disagree": 0}, "on_each_pair's_order": {"agree": 2204, "disagree": 128, "too_close_to_tell": 83}, "mean_difference": 0.0911, "mean_absolute_difference_as_percent_of_the_mean_size": 5.5, "mean_absolute_difference_in_changes_between_members_as_percent_of_their_mean_size": 20.0}}}, {"quantity": "the closest approach at 100 eV, in Å", "methods_and_checks": [{"for": ["H", "He", "Li", "Be", "B", "C", "N", "O", "F", "Ne", "Na", "Mg", "Al", "Si", "P", "S", "Cl", "Ar", "K", "Ca", "Sc", "Ti", "V", "Cr", "Mn", "Fe", "Co", "Ni", "Cu", "Zn", "Ga", "Ge", "As", "Se", "Br", "Kr", "Rb", "Sr", "Y", "Zr", "Nb", "Mo", "Ru", "Rh", "Pd", "Ag", "Cd", "In", "Sn", "Sb", "Te", "I", "Xe", "Cs", "Ba", "La", "Lu", "Hf", "Ta", "W", "Re", "Os", "Ir", "Pt", "Au", "Hg", "Tl", "Pb", "Bi"], "about": "All-electron calculations in PySCF, spin-unrestricted, with scalar relativity (spin-free X2C), Gaussian nuclei, density fitting and no spin–orbit coupling. The basis is Dyall's uncontracted all-electron triple-zeta one, to which we added even-tempered diffuse functions, and d and f functions in its gaps. It has no counterpoise correction. Of the functionals, r²SCAN is the main one, and only ωB97M-V has a term for dispersion. At each distance r²SCAN searched the spins and the numbers of filled σ, π, δ and φ orbitals, in the like double-zeta basis, with real orbitals and the symmetry C2v. It moved one electron at a time, tried the neighbouring distances' configurations and orbitals, and tried opposite spins on the two atoms. The other methods ranked up to twelve of its configurations within 2 eV of its lowest, in that basis. Its own lowest few and each of theirs were then run in the triple-zeta basis, where each method gives its lowest. They all start from r²SCAN's orbitals, so they can miss a state that it puts higher or lacks, as where Hartree–Fock would part the two spins further, or slide into another of the same symmetry. No solution's stability was tested, so one may be a saddle point, and too high. For each free atom, up to eight within 2 eV were run in every method. A d-block atom was also run from every high-spin filling of its s and d orbitals, and of their hybrids. Under about 100 eV, Hartree–Fock then made a like search of its own for the pair, and gives the lower of its two results. MP2 and CCSD(T) weren't run on that search's states. The turning point of a head-on collision with that energy in the centre-of-mass frame, by interpolating each method's energies. MP2 and CCSD(T) freeze the inner shells of heavy pairs. Hartree–Fock has no correlation, so it's also tallied apart. Pairs of noble gases missed our check against 26 curves of 14 pairs, which were fitted to the scattering of fast beams between 1954 and 1974, and mostly come from one review (Leonas, Sov. Phys. Usp. 15, 266 (1973)). At the middles of those curves, from 0.4 to 78 eV, r²SCAN's closest approach is off by a mean 5.4% (the mark was 5%, the signed mean is +3.7% and the worst 13%), CCSD(T)'s by 5.4% and the ZBL formula's by 9.7%. In its changes between pairs, of a mean 0.61 Å, r²SCAN is off by 21% (the mark was a third), with the right sign in 219 of the 222 over 0.1 Å. Other pairs are unchecked."}, {"for": ["Tc"], "about": "All-electron calculations in PySCF, spin-unrestricted, with scalar relativity (spin-free X2C), Gaussian nuclei, density fitting and no spin–orbit coupling. The basis is Dyall's uncontracted all-electron triple-zeta one, to which we added even-tempered diffuse functions, and d and f functions in its gaps. It has no counterpoise correction. Of the functionals, r²SCAN is the main one, and only ωB97M-V has a term for dispersion. At each distance r²SCAN searched the spins and the numbers of filled σ, π, δ and φ orbitals, in the like double-zeta basis, with real orbitals and the symmetry C2v. It moved one electron at a time, tried the neighbouring distances' configurations and orbitals, and tried opposite spins on the two atoms. The other methods ranked up to twelve of its configurations within 2 eV of its lowest, in that basis. Its own lowest few and each of theirs were then run in the triple-zeta basis, where each method gives its lowest. They all start from r²SCAN's orbitals, so they can miss a state that it puts higher or lacks, as where Hartree–Fock would part the two spins further, or slide into another of the same symmetry. No solution's stability was tested, so one may be a saddle point, and too high. For each free atom, up to eight within 2 eV were run in every method. A d-block atom was also run from every high-spin filling of its s and d orbitals, and of their hybrids. Under about 100 eV, Hartree–Fock then made a like search of its own for the pair, and gives the lower of its two results. MP2 and CCSD(T) weren't run on that search's states. Since r²SCAN doesn't keep Tc's d⁵s², every method, with MP2 and CCSD(T), was also run under about 15 eV from the free atoms' Hartree–Fock orbitals, with Tc in that state and any spins opposed, and gives its lowest result. The turning point of a head-on collision with that energy in the centre-of-mass frame, by interpolating each method's energies. MP2 and CCSD(T) freeze the inner shells of heavy pairs. Hartree–Fock has no correlation, so it's also tallied apart. Pairs of noble gases missed our check against 26 curves of 14 pairs, which were fitted to the scattering of fast beams between 1954 and 1974, and mostly come from one review (Leonas, Sov. Phys. Usp. 15, 266 (1973)). At the middles of those curves, from 0.4 to 78 eV, r²SCAN's closest approach is off by a mean 5.4% (the mark was 5%, the signed mean is +3.7% and the worst 13%), CCSD(T)'s by 5.4% and the ZBL formula's by 9.7%. In its changes between pairs, of a mean 0.61 Å, r²SCAN is off by 21% (the mark was a third), with the right sign in 219 of the 222 over 0.1 Å. Other pairs are unchecked."}], "members": [{"member": "H", "r²SCAN": 0.516, "LDA": 0.515, "PBE0": 0.516, "ωB97M-V": 0.516, "Hartree–Fock": 0.519, "MP2": 0.517, "CCSD(T)": 0.517}, {"member": "He", "r²SCAN": 0.647, "LDA": 0.645, "PBE0": 0.647, "ωB97M-V": 0.647, "Hartree–Fock": 0.649, "MP2": 0.647, "CCSD(T)": 0.647}, {"member": "Li", "r²SCAN": 0.728, "LDA": 0.725, "PBE0": 0.729, "ωB97M-V": 0.73, "Hartree–Fock": 0.734, "MP2": 0.731, "CCSD(T)": 0.73}, {"member": "Be", "r²SCAN": 0.786, "LDA": 0.782, "PBE0": 0.787, "ωB97M-V": 0.789, "Hartree–Fock": 0.794, "MP2": 0.789, "CCSD(T)": 0.79}, {"member": "B", "r²SCAN": 0.815, "LDA": 0.81, "PBE0": 0.815, "ωB97M-V": 0.816, "Hartree–Fock": 0.823, "MP2": 0.817, "CCSD(T)": 0.818}, {"member": "C", "r²SCAN": 0.824, "LDA": 0.819, "PBE0": 0.824, "ωB97M-V": 0.825, "Hartree–Fock": 0.832, "MP2": 0.825, "CCSD(T)": 0.827}, {"member": "N", "r²SCAN": 0.836, "LDA": 0.832, "PBE0": 0.836, "ωB97M-V": 0.837, "Hartree–Fock": 0.843, "MP2": 0.837, "CCSD(T)": 0.838}, {"member": "O", "r²SCAN": 0.844, "LDA": 0.84, "PBE0": 0.844, "ωB97M-V": 0.846, "Hartree–Fock": 0.851, "MP2": 0.845, "CCSD(T)": 0.846}, {"member": "F", "r²SCAN": 0.864, "LDA": 0.86, "PBE0": 0.864, "ωB97M-V": 0.866, "Hartree–Fock": 0.869, "MP2": 0.865, "CCSD(T)": 0.866}, {"member": "Ne", "r²SCAN": 0.91, "LDA": 0.906, "PBE0": 0.91, "ωB97M-V": 0.911, "Hartree–Fock": 0.913, "MP2": 0.911, "CCSD(T)": 0.911}, {"member": "Na", "r²SCAN": 0.95, "LDA": 0.945, "PBE0": 0.95, "ωB97M-V": 0.952, "Hartree–Fock": 0.957, "MP2": 0.953, "CCSD(T)": 0.952}, {"member": "Mg", "r²SCAN": 0.993, "LDA": 0.988, "PBE0": 0.994, "ωB97M-V": 0.996, "Hartree–Fock": 1.002, "MP2": 0.997, "CCSD(T)": 0.997}, {"member": "Al", "r²SCAN": 1.021, "LDA": 1.016, "PBE0": 1.022, "ωB97M-V": 1.024, "Hartree–Fock": 1.031, "MP2": 1.024, "CCSD(T)": 1.025}, {"member": "Si", "r²SCAN": 1.035, "LDA": 1.029, "PBE0": 1.036, "ωB97M-V": 1.037, "Hartree–Fock": 1.047, "MP2": 1.037, "CCSD(T)": 1.038}, {"member": "P", "r²SCAN": 1.043, "LDA": 1.037, "PBE0": 1.044, "ωB97M-V": 1.045, "Hartree–Fock": 1.056, "MP2": 1.048, "CCSD(T)": 1.049}, {"member": "S", "r²SCAN": 1.049, "LDA": 1.043, "PBE0": 1.05, "ωB97M-V": 1.052, "Hartree–Fock": 1.062, "MP2": 1.054, "CCSD(T)": 1.055}, {"member": "Cl", "r²SCAN": 1.062, "LDA": 1.056, "PBE0": 1.063, "ωB97M-V": 1.066, "Hartree–Fock": 1.075, "MP2": 1.067, "CCSD(T)": 1.069}, {"member": "Ar", "r²SCAN": 1.09, "LDA": 1.083, "PBE0": 1.091, "ωB97M-V": 1.094, "Hartree–Fock": 1.104, "MP2": 1.095, "CCSD(T)": 1.096}, {"member": "K", "r²SCAN": 1.097, "LDA": 1.089, "PBE0": 1.098, "ωB97M-V": 1.101, "Hartree–Fock": 1.114, "MP2": 1.102, "CCSD(T)": 1.104}, {"member": "Ca", "r²SCAN": 1.091, "LDA": 1.084, "PBE0": 1.092, "ωB97M-V": 1.097, "Hartree–Fock": 1.109, "MP2": 1.097, "CCSD(T)": 1.1}, {"member": "Sc", "r²SCAN": 1.074, "LDA": 1.068, "PBE0": 1.076, "ωB97M-V": 1.079, "Hartree–Fock": 1.091, "MP2": 1.078, "CCSD(T)": 1.082}, {"member": "Ti", "r²SCAN": 1.06, "LDA": 1.053, "PBE0": 1.061, "ωB97M-V": 1.064, "Hartree–Fock": 1.078, "MP2": 1.061, "CCSD(T)": 1.066}, {"member": "V", "r²SCAN": 1.048, "LDA": 1.041, "PBE0": 1.049, "ωB97M-V": 1.051, "Hartree–Fock": 1.066, "MP2": 1.046, "CCSD(T)": 1.052}, {"member": "Cr", "r²SCAN": 1.039, "LDA": 1.032, "PBE0": 1.04, "ωB97M-V": 1.041, "Hartree–Fock": 1.057, "MP2": 1.036, "CCSD(T)": 1.041}, {"member": "Mn", "r²SCAN": 1.025, "LDA": 1.018, "PBE0": 1.027, "ωB97M-V": 1.029, "Hartree–Fock": 1.047, "MP2": 1.022, "CCSD(T)": 1.03}, {"member": "Fe", "r²SCAN": 1.008, "LDA": 1.001, "PBE0": 1.009, "ωB97M-V": 1.011, "Hartree–Fock": 1.028, "MP2": 1.003, "CCSD(T)": 1.011}, {"member": "Co", "r²SCAN": 1.003, "LDA": 0.997, "PBE0": 1.004, "ωB97M-V": 1.006, "Hartree–Fock": 1.018, "MP2": 1.0, "CCSD(T)": 1.006}, {"member": "Ni", "r²SCAN": 1.008, "LDA": 1.003, "PBE0": 1.008, "ωB97M-V": 1.01, "Hartree–Fock": 1.019, "MP2": 1.007, "CCSD(T)": 1.009}, {"member": "Cu", "r²SCAN": 1.027, "LDA": 1.024, "PBE0": 1.028, "ωB97M-V": 1.03, "Hartree–Fock": 1.033, "MP2": 1.03, "CCSD(T)": 1.029}, {"member": "Zn", "r²SCAN": 1.056, "LDA": 1.053, "PBE0": 1.058, "ωB97M-V": 1.06, "Hartree–Fock": 1.063, "MP2": 1.057, "CCSD(T)": 1.059}, {"member": "Ga", "r²SCAN": 1.079, "LDA": 1.075, "PBE0": 1.081, "ωB97M-V": 1.083, "Hartree–Fock": 1.09, "MP2": 1.081, "CCSD(T)": 1.083}, {"member": "Ge", "r²SCAN": 1.096, "LDA": 1.091, "PBE0": 1.098, "ωB97M-V": 1.099, "Hartree–Fock": 1.109, "MP2": 1.098, "CCSD(T)": 1.1}, {"member": "As", "r²SCAN": 1.116, "LDA": 1.11, "PBE0": 1.117, "ωB97M-V": 1.119, "Hartree–Fock": 1.128, "MP2": 1.118, "CCSD(T)": 1.12}, {"member": "Se", "r²SCAN": 1.131, "LDA": 1.126, "PBE0": 1.132, "ωB97M-V": 1.135, "Hartree–Fock": 1.144, "MP2": 1.134, "CCSD(T)": 1.136}, {"member": "Br", "r²SCAN": 1.153, "LDA": 1.147, "PBE0": 1.154, "ωB97M-V": 1.158, "Hartree–Fock": 1.167, "MP2": 1.156, "CCSD(T)": 1.159}, {"member": "Kr", "r²SCAN": 1.188, "LDA": 1.181, "PBE0": 1.189, "ωB97M-V": 1.192, "Hartree–Fock": 1.202, "MP2": 1.195, "CCSD(T)": 1.196}, {"member": "Rb", "r²SCAN": 1.199, "LDA": 1.191, "PBE0": 1.2, "ωB97M-V": 1.204, "Hartree–Fock": 1.216, "MP2": 1.205, "CCSD(T)": 1.207}, {"member": "Sr", "r²SCAN": 1.199, "LDA": 1.192, "PBE0": 1.2, "ωB97M-V": 1.204, "Hartree–Fock": 1.216, "MP2": 1.205, "CCSD(T)": 1.208}, {"member": "Y", "r²SCAN": 1.188, "LDA": 1.181, "PBE0": 1.188, "ωB97M-V": 1.192, "Hartree–Fock": 1.205, "MP2": 1.191, "CCSD(T)": 1.195}, {"member": "Zr", "r²SCAN": 1.176, "LDA": 1.169, "PBE0": 1.176, "ωB97M-V": 1.179, "Hartree–Fock": 1.191, "MP2": 1.178, "CCSD(T)": 1.182}, {"member": "Nb", "r²SCAN": 1.165, "LDA": 1.157, "PBE0": 1.165, "ωB97M-V": 1.167, "Hartree–Fock": 1.181, "MP2": 1.165, "CCSD(T)": 1.169}, {"member": "Mo", "r²SCAN": 1.155, "LDA": 1.147, "PBE0": 1.155, "ωB97M-V": 1.157, "Hartree–Fock": 1.172, "MP2": 1.154, "CCSD(T)": 1.158}, {"member": "Tc", "r²SCAN": 1.14, "LDA": 1.133, "PBE0": 1.14, "ωB97M-V": 1.143, "Hartree–Fock": 1.157, "MP2": 1.14, "CCSD(T)": 1.144}, {"member": "Ru", "r²SCAN": 1.127, "LDA": 1.12, "PBE0": 1.127, "ωB97M-V": 1.128, "Hartree–Fock": 1.141, "MP2": 1.125, "CCSD(T)": 1.129}, {"member": "Rh", "r²SCAN": 1.125, "LDA": 1.12, "PBE0": 1.126, "ωB97M-V": 1.127, "Hartree–Fock": 1.136, "MP2": 1.124, "CCSD(T)": 1.128}, {"member": "Pd", "r²SCAN": 1.134, "LDA": 1.13, "PBE0": 1.135, "ωB97M-V": 1.137, "Hartree–Fock": 1.142, "MP2": 1.135, "CCSD(T)": 1.136}, {"member": "Ag", "r²SCAN": 1.155, "LDA": 1.15, "PBE0": 1.156, "ωB97M-V": 1.157, "Hartree–Fock": 1.163, "MP2": 1.155, "CCSD(T)": 1.157}, {"member": "Cd", "r²SCAN": 1.179, "LDA": 1.175, "PBE0": 1.18, "ωB97M-V": 1.182, "Hartree–Fock": 1.187, "MP2": 1.181, "CCSD(T)": 1.182}, {"member": "In", "r²SCAN": 1.198, "LDA": 1.192, "PBE0": 1.199, "ωB97M-V": 1.2, "Hartree–Fock": 1.208, "MP2": 1.199, "CCSD(T)": 1.201}, {"member": "Sn", "r²SCAN": 1.214, "LDA": 1.207, "PBE0": 1.214, "ωB97M-V": 1.216, "Hartree–Fock": 1.226, "MP2": 1.214, "CCSD(T)": 1.217}, {"member": "Sb", "r²SCAN": 1.231, "LDA": 1.223, "PBE0": 1.231, "ωB97M-V": 1.233, "Hartree–Fock": 1.244, "MP2": 1.233, "CCSD(T)": 1.235}, {"member": "Te", "r²SCAN": 1.245, "LDA": 1.237, "PBE0": 1.245, "ωB97M-V": 1.248, "Hartree–Fock": 1.258, "MP2": 1.247, "CCSD(T)": 1.25}, {"member": "I", "r²SCAN": 1.263, "LDA": 1.256, "PBE0": 1.263, "ωB97M-V": 1.267, "Hartree–Fock": 1.278, "MP2": 1.266, "CCSD(T)": 1.269}, {"member": "Xe", "r²SCAN": 1.291, "LDA": 1.282, "PBE0": 1.291, "ωB97M-V": 1.295, "Hartree–Fock": 1.307, "MP2": 1.295, "CCSD(T)": 1.298}, {"member": "Cs", "r²SCAN": 1.295, "LDA": 1.286, "PBE0": 1.295, "ωB97M-V": 1.299, "Hartree–Fock": 1.315, "MP2": 1.3, "CCSD(T)": 1.303}, {"member": "Ba", "r²SCAN": 1.285, "LDA": 1.277, "PBE0": 1.287, "ωB97M-V": 1.292, "Hartree–Fock": 1.308, "MP2": 1.296, "CCSD(T)": 1.299}, {"member": "La", "r²SCAN": 1.263, "LDA": 1.254, "PBE0": 1.265, "ωB97M-V": 1.269, "Hartree–Fock": 1.29, "MP2": 1.274, "CCSD(T)": 1.277}, {"member": "Lu", "r²SCAN": 1.185, "LDA": 1.179, "PBE0": 1.188, "ωB97M-V": 1.191, "Hartree–Fock": 1.203, "MP2": 1.182, "CCSD(T)": 1.19}, {"member": "Hf", "r²SCAN": 1.187, "LDA": 1.181, "PBE0": 1.189, "ωB97M-V": 1.192, "Hartree–Fock": 1.204, "MP2": 1.185, "CCSD(T)": 1.192}, {"member": "Ta", "r²SCAN": 1.185, "LDA": 1.179, "PBE0": 1.187, "ωB97M-V": 1.19, "Hartree–Fock": 1.202, "MP2": 1.183, "CCSD(T)": 1.189}, {"member": "W", "r²SCAN": 1.183, "LDA": 1.176, "PBE0": 1.184, "ωB97M-V": 1.186, "Hartree–Fock": 1.201, "MP2": 1.18, "CCSD(T)": 1.185}, {"member": "Re", "r²SCAN": 1.179, "LDA": 1.172, "PBE0": 1.18, "ωB97M-V": 1.182, "Hartree–Fock": 1.196, "MP2": 1.177, "CCSD(T)": 1.182}, {"member": "Os", "r²SCAN": 1.17, "LDA": 1.164, "PBE0": 1.17, "ωB97M-V": 1.173, "Hartree–Fock": 1.184, "MP2": 1.167, "CCSD(T)": 1.172}, {"member": "Ir", "r²SCAN": 1.171, "LDA": 1.166, "PBE0": 1.172, "ωB97M-V": 1.174, "Hartree–Fock": 1.182}, {"member": "Pt", "r²SCAN": 1.18, "LDA": 1.175, "PBE0": 1.181, "ωB97M-V": 1.182, "Hartree–Fock": 1.19}, {"member": "Au", "r²SCAN": 1.201, "LDA": 1.197, "PBE0": 1.202, "ωB97M-V": 1.204, "Hartree–Fock": 1.209}, {"member": "Hg", "r²SCAN": 1.227, "LDA": 1.223, "PBE0": 1.228, "ωB97M-V": 1.229, "Hartree–Fock": 1.234, "MP2": 1.229, "CCSD(T)": 1.231}, {"member": "Tl", "r²SCAN": 1.245, "LDA": 1.24, "PBE0": 1.245, "ωB97M-V": 1.247, "Hartree–Fock": 1.254, "MP2": 1.247, "CCSD(T)": 1.249}, {"member": "Pb", "r²SCAN": 1.261, "LDA": 1.254, "PBE0": 1.261, "ωB97M-V": 1.262, "Hartree–Fock": 1.272, "MP2": 1.262, "CCSD(T)": 1.264}, {"member": "Bi", "r²SCAN": 1.28, "LDA": 1.271, "PBE0": 1.279, "ωB97M-V": 1.281, "Hartree–Fock": 1.291, "MP2": 1.281, "CCSD(T)": 1.283}], "agreement": {"margin": 0.005, "all methods but Hartree–Fock": {"on_each_member's_sign": {"agree": 70, "disagree": 0}, "on_each_pair's_order": {"agree": 2333, "disagree": 0, "too_close_to_tell": 82}}, "all methods": {"on_each_member's_sign": {"agree": 70, "disagree": 0}, "on_each_pair's_order": {"agree": 2318, "disagree": 2, "too_close_to_tell": 95}}, "LDA against r²SCAN": {"on_each_member's_sign": {"agree": 70, "disagree": 0}, "on_each_pair's_order": {"agree": 2344, "disagree": 0, "too_close_to_tell": 71}, "mean_difference": -0.0059, "mean_absolute_difference_as_percent_of_the_mean_size": 0.5, "mean_absolute_difference_in_changes_between_members_as_percent_of_their_mean_size": 1.2}, "PBE0 against r²SCAN": {"on_each_member's_sign": {"agree": 70, "disagree": 0}, "on_each_pair's_order": {"agree": 2349, "disagree": 0, "too_close_to_tell": 66}, "mean_difference": 0.000771, "mean_absolute_difference_as_percent_of_the_mean_size": 0.1, "mean_absolute_difference_in_changes_between_members_as_percent_of_their_mean_size": 0.5}, "ωB97M-V against r²SCAN": {"on_each_member's_sign": {"agree": 70, "disagree": 0}, "on_each_pair's_order": {"agree": 2349, "disagree": 0, "too_close_to_tell": 66}, "mean_difference": 0.003, "mean_absolute_difference_as_percent_of_the_mean_size": 0.3, "mean_absolute_difference_in_changes_between_members_as_percent_of_their_mean_size": 1.0}, "MP2 against r²SCAN": {"on_each_member's_sign": {"agree": 67, "disagree": 0}, "on_each_pair's_order": {"agree": 2144, "disagree": 0, "too_close_to_tell": 67}, "mean_difference": 0.0017, "mean_absolute_difference_as_percent_of_the_mean_size": 0.3, "mean_absolute_difference_in_changes_between_members_as_percent_of_their_mean_size": 2.0}, "CCSD(T) against r²SCAN": {"on_each_member's_sign": {"agree": 67, "disagree": 0}, "on_each_pair's_order": {"agree": 2151, "disagree": 0, "too_close_to_tell": 60}, "mean_difference": 0.00439, "mean_absolute_difference_as_percent_of_the_mean_size": 0.4, "mean_absolute_difference_in_changes_between_members_as_percent_of_their_mean_size": 1.7}, "Hartree–Fock against r²SCAN": {"on_each_member's_sign": {"agree": 70, "disagree": 0}, "on_each_pair's_order": {"agree": 2332, "disagree": 0, "too_close_to_tell": 83}, "mean_difference": 0.0128, "mean_absolute_difference_as_percent_of_the_mean_size": 1.2, "mean_absolute_difference_in_changes_between_members_as_percent_of_their_mean_size": 3.4}}}, {"quantity": "the closest approach at 100 eV less the ZBL formula's, in % of that", "methods_and_checks": [{"for": ["H", "He", "Li", "Be", "B", "C", "N", "O", "F", "Ne", "Na", "Mg", "Al", "Si", "P", "S", "Cl", "Ar", "K", "Ca", "Sc", "Ti", "V", "Cr", "Mn", "Fe", "Co", "Ni", "Cu", "Zn", "Ga", "Ge", "As", "Se", "Br", "Kr", "Rb", "Sr", "Y", "Zr", "Nb", "Mo", "Ru", "Rh", "Pd", "Ag", "Cd", "In", "Sn", "Sb", "Te", "I", "Xe", "Cs", "Ba", "La", "Lu", "Hf", "Ta", "W", "Re", "Os", "Ir", "Pt", "Au", "Hg", "Tl", "Pb", "Bi"], "about": "All-electron calculations in PySCF, spin-unrestricted, with scalar relativity (spin-free X2C), Gaussian nuclei, density fitting and no spin–orbit coupling. The basis is Dyall's uncontracted all-electron triple-zeta one, to which we added even-tempered diffuse functions, and d and f functions in its gaps. It has no counterpoise correction. Of the functionals, r²SCAN is the main one, and only ωB97M-V has a term for dispersion. At each distance r²SCAN searched the spins and the numbers of filled σ, π, δ and φ orbitals, in the like double-zeta basis, with real orbitals and the symmetry C2v. It moved one electron at a time, tried the neighbouring distances' configurations and orbitals, and tried opposite spins on the two atoms. The other methods ranked up to twelve of its configurations within 2 eV of its lowest, in that basis. Its own lowest few and each of theirs were then run in the triple-zeta basis, where each method gives its lowest. They all start from r²SCAN's orbitals, so they can miss a state that it puts higher or lacks, as where Hartree–Fock would part the two spins further, or slide into another of the same symmetry. No solution's stability was tested, so one may be a saddle point, and too high. For each free atom, up to eight within 2 eV were run in every method. A d-block atom was also run from every high-spin filling of its s and d orbitals, and of their hybrids. Under about 100 eV, Hartree–Fock then made a like search of its own for the pair, and gives the lower of its two results. MP2 and CCSD(T) weren't run on that search's states. The turning point of a head-on collision with that energy in the centre-of-mass frame, by interpolating each method's energies. MP2 and CCSD(T) freeze the inner shells of heavy pairs. Hartree–Fock has no correlation, so it's also tallied apart. Pairs of noble gases missed our check against 26 curves of 14 pairs, which were fitted to the scattering of fast beams between 1954 and 1974, and mostly come from one review (Leonas, Sov. Phys. Usp. 15, 266 (1973)). At the middles of those curves, from 0.4 to 78 eV, r²SCAN's closest approach is off by a mean 5.4% (the mark was 5%, the signed mean is +3.7% and the worst 13%), CCSD(T)'s by 5.4% and the ZBL formula's by 9.7%. In its changes between pairs, of a mean 0.61 Å, r²SCAN is off by 21% (the mark was a third), with the right sign in 219 of the 222 over 0.1 Å. Other pairs are unchecked."}, {"for": ["Tc"], "about": "All-electron calculations in PySCF, spin-unrestricted, with scalar relativity (spin-free X2C), Gaussian nuclei, density fitting and no spin–orbit coupling. The basis is Dyall's uncontracted all-electron triple-zeta one, to which we added even-tempered diffuse functions, and d and f functions in its gaps. It has no counterpoise correction. Of the functionals, r²SCAN is the main one, and only ωB97M-V has a term for dispersion. At each distance r²SCAN searched the spins and the numbers of filled σ, π, δ and φ orbitals, in the like double-zeta basis, with real orbitals and the symmetry C2v. It moved one electron at a time, tried the neighbouring distances' configurations and orbitals, and tried opposite spins on the two atoms. The other methods ranked up to twelve of its configurations within 2 eV of its lowest, in that basis. Its own lowest few and each of theirs were then run in the triple-zeta basis, where each method gives its lowest. They all start from r²SCAN's orbitals, so they can miss a state that it puts higher or lacks, as where Hartree–Fock would part the two spins further, or slide into another of the same symmetry. No solution's stability was tested, so one may be a saddle point, and too high. For each free atom, up to eight within 2 eV were run in every method. A d-block atom was also run from every high-spin filling of its s and d orbitals, and of their hybrids. Under about 100 eV, Hartree–Fock then made a like search of its own for the pair, and gives the lower of its two results. MP2 and CCSD(T) weren't run on that search's states. Since r²SCAN doesn't keep Tc's d⁵s², every method, with MP2 and CCSD(T), was also run under about 15 eV from the free atoms' Hartree–Fock orbitals, with Tc in that state and any spins opposed, and gives its lowest result. The turning point of a head-on collision with that energy in the centre-of-mass frame, by interpolating each method's energies. MP2 and CCSD(T) freeze the inner shells of heavy pairs. Hartree–Fock has no correlation, so it's also tallied apart. Pairs of noble gases missed our check against 26 curves of 14 pairs, which were fitted to the scattering of fast beams between 1954 and 1974, and mostly come from one review (Leonas, Sov. Phys. Usp. 15, 266 (1973)). At the middles of those curves, from 0.4 to 78 eV, r²SCAN's closest approach is off by a mean 5.4% (the mark was 5%, the signed mean is +3.7% and the worst 13%), CCSD(T)'s by 5.4% and the ZBL formula's by 9.7%. In its changes between pairs, of a mean 0.61 Å, r²SCAN is off by 21% (the mark was a third), with the right sign in 219 of the 222 over 0.1 Å. Other pairs are unchecked."}], "members": [{"member": "H", "r²SCAN": -0.1, "LDA": -0.3, "PBE0": -0.1, "ωB97M-V": 0.0, "Hartree–Fock": 0.5, "MP2": 0.1, "CCSD(T)": 0.0}, {"member": "He", "r²SCAN": 1.5, "LDA": 1.1, "PBE0": 1.4, "ωB97M-V": 1.5, "Hartree–Fock": 1.9, "MP2": 1.5, "CCSD(T)": 1.5}, {"member": "Li", "r²SCAN": 2.3, "LDA": 1.9, "PBE0": 2.4, "ωB97M-V": 2.6, "Hartree–Fock": 3.2, "MP2": 2.7, "CCSD(T)": 2.6}, {"member": "Be", "r²SCAN": 2.8, "LDA": 2.3, "PBE0": 2.9, "ωB97M-V": 3.1, "Hartree–Fock": 3.8, "MP2": 3.2, "CCSD(T)": 3.3}, {"member": "B", "r²SCAN": 1.0, "LDA": 0.4, "PBE0": 1.0, "ωB97M-V": 1.2, "Hartree–Fock": 2.1, "MP2": 1.3, "CCSD(T)": 1.4}, {"member": "C", "r²SCAN": -2.0, "LDA": -2.5, "PBE0": -2.0, "ωB97M-V": -1.8, "Hartree–Fock": -1.0, "MP2": -1.8, "CCSD(T)": -1.7}, {"member": "N", "r²SCAN": -3.8, "LDA": -4.3, "PBE0": -3.9, "ωB97M-V": -3.7, "Hartree–Fock": -3.0, "MP2": -3.7, "CCSD(T)": -3.6}, {"member": "O", "r²SCAN": -5.5, "LDA": -6.0, "PBE0": -5.5, "ωB97M-V": -5.4, "Hartree–Fock": -4.8, "MP2": -5.5, "CCSD(T)": -5.4}, {"member": "F", "r²SCAN": -5.6, "LDA": -6.0, "PBE0": -5.6, "ωB97M-V": -5.5, "Hartree–Fock": -5.1, "MP2": -5.5, "CCSD(T)": -5.5}, {"member": "Ne", "r²SCAN": -2.6, "LDA": -3.1, "PBE0": -2.7, "ωB97M-V": -2.6, "Hartree–Fock": -2.4, "MP2": -2.5, "CCSD(T)": -2.6}, {"member": "Na", "r²SCAN": -0.2, "LDA": -0.7, "PBE0": -0.2, "ωB97M-V": 0.0, "Hartree–Fock": 0.5, "MP2": 0.1, "CCSD(T)": 0.0}, {"member": "Mg", "r²SCAN": 2.7, "LDA": 2.1, "PBE0": 2.7, "ωB97M-V": 3.0, "Hartree–Fock": 3.5, "MP2": 3.0, "CCSD(T)": 3.0}, {"member": "Al", "r²SCAN": 3.9, "LDA": 3.5, "PBE0": 4.0, "ωB97M-V": 4.3, "Hartree–Fock": 5.0, "MP2": 4.3, "CCSD(T)": 4.4}, {"member": "Si", "r²SCAN": 4.0, "LDA": 3.4, "PBE0": 4.1, "ωB97M-V": 4.2, "Hartree–Fock": 5.2, "MP2": 4.2, "CCSD(T)": 4.3}, {"member": "P", "r²SCAN": 3.6, "LDA": 3.0, "PBE0": 3.6, "ωB97M-V": 3.8, "Hartree–Fock": 4.8, "MP2": 4.1, "CCSD(T)": 4.2}, {"member": "S", "r²SCAN": 3.0, "LDA": 2.4, "PBE0": 3.1, "ωB97M-V": 3.3, "Hartree–Fock": 4.2, "MP2": 3.5, "CCSD(T)": 3.6}, {"member": "Cl", "r²SCAN": 3.2, "LDA": 2.7, "PBE0": 3.3, "ωB97M-V": 3.6, "Hartree–Fock": 4.5, "MP2": 3.7, "CCSD(T)": 3.8}, {"member": "Ar", "r²SCAN": 4.9, "LDA": 4.2, "PBE0": 5.0, "ωB97M-V": 5.3, "Hartree–Fock": 6.3, "MP2": 5.3, "CCSD(T)": 5.5}, {"member": "K", "r²SCAN": 4.7, "LDA": 3.9, "PBE0": 4.7, "ωB97M-V": 5.1, "Hartree–Fock": 6.3, "MP2": 5.2, "CCSD(T)": 5.3}, {"member": "Ca", "r²SCAN": 3.2, "LDA": 2.6, "PBE0": 3.4, "ωB97M-V": 3.7, "Hartree–Fock": 4.9, "MP2": 3.8, "CCSD(T)": 4.0}, {"member": "Sc", "r²SCAN": 0.8, "LDA": 0.2, "PBE0": 1.0, "ωB97M-V": 1.3, "Hartree–Fock": 2.5, "MP2": 1.2, "CCSD(T)": 1.5}, {"member": "Ti", "r²SCAN": -1.2, "LDA": -1.9, "PBE0": -1.1, "ωB97M-V": -0.8, "Hartree–Fock": 0.5, "MP2": -1.1, "CCSD(T)": -0.7}, {"member": "V", "r²SCAN": -3.0, "LDA": -3.7, "PBE0": -2.9, "ωB97M-V": -2.7, "Hartree–Fock": -1.3, "MP2": -3.2, "CCSD(T)": -2.7}, {"member": "Cr", "r²SCAN": -4.5, "LDA": -5.2, "PBE0": -4.4, "ωB97M-V": -4.3, "Hartree–Fock": -2.8, "MP2": -4.7, "CCSD(T)": -4.3}, {"member": "Mn", "r²SCAN": -6.4, "LDA": -7.0, "PBE0": -6.2, "ωB97M-V": -6.0, "Hartree–Fock": -4.4, "MP2": -6.6, "CCSD(T)": -5.9}, {"member": "Fe", "r²SCAN": -8.5, "LDA": -9.1, "PBE0": -8.3, "ωB97M-V": -8.2, "Hartree–Fock": -6.6, "MP2": -8.9, "CCSD(T)": -8.2}, {"member": "Co", "r²SCAN": -9.4, "LDA": -9.9, "PBE0": -9.3, "ωB97M-V": -9.1, "Hartree–Fock": -8.0, "MP2": -9.6, "CCSD(T)": -9.1}, {"member": "Ni", "r²SCAN": -9.5, "LDA": -9.9, "PBE0": -9.4, "ωB97M-V": -9.3, "Hartree–Fock": -8.5, "MP2": -9.6, "CCSD(T)": -9.3}, {"member": "Cu", "r²SCAN": -8.2, "LDA": -8.5, "PBE0": -8.1, "ωB97M-V": -8.0, "Hartree–Fock": -7.7, "MP2": -8.0, "CCSD(T)": -8.0}, {"member": "Zn", "r²SCAN": -6.1, "LDA": -6.3, "PBE0": -5.9, "ωB97M-V": -5.7, "Hartree–Fock": -5.4, "MP2": -6.0, "CCSD(T)": -5.8}, {"member": "Ga", "r²SCAN": -4.5, "LDA": -4.8, "PBE0": -4.3, "ωB97M-V": -4.1, "Hartree–Fock": -3.5, "MP2": -4.3, "CCSD(T)": -4.1}, {"member": "Ge", "r²SCAN": -3.4, "LDA": -3.8, "PBE0": -3.3, "ωB97M-V": -3.1, "Hartree–Fock": -2.3, "MP2": -3.3, "CCSD(T)": -3.0}, {"member": "As", "r²SCAN": -2.1, "LDA": -2.6, "PBE0": -2.0, "ωB97M-V": -1.8, "Hartree–Fock": -1.0, "MP2": -1.9, "CCSD(T)": -1.8}, {"member": "Se", "r²SCAN": -1.1, "LDA": -1.6, "PBE0": -1.0, "ωB97M-V": -0.8, "Hartree–Fock": 0.0, "MP2": -0.9, "CCSD(T)": -0.7}, {"member": "Br", "r²SCAN": 0.4, "LDA": -0.2, "PBE0": 0.4, "ωB97M-V": 0.8, "Hartree–Fock": 1.5, "MP2": 0.6, "CCSD(T)": 0.9}, {"member": "Kr", "r²SCAN": 3.0, "LDA": 2.4, "PBE0": 3.1, "ωB97M-V": 3.4, "Hartree–Fock": 4.2, "MP2": 3.6, "CCSD(T)": 3.7}, {"member": "Rb", "r²SCAN": 3.6, "LDA": 2.9, "PBE0": 3.6, "ωB97M-V": 4.0, "Hartree–Fock": 5.0, "MP2": 4.1, "CCSD(T)": 4.2}, {"member": "Sr", "r²SCAN": 3.2, "LDA": 2.6, "PBE0": 3.3, "ωB97M-V": 3.7, "Hartree–Fock": 4.7, "MP2": 3.7, "CCSD(T)": 3.9}, {"member": "Y", "r²SCAN": 1.9, "LDA": 1.2, "PBE0": 1.9, "ωB97M-V": 2.2, "Hartree–Fock": 3.4, "MP2": 2.2, "CCSD(T)": 2.5}, {"member": "Zr", "r²SCAN": 0.6, "LDA": -0.1, "PBE0": 0.5, "ωB97M-V": 0.8, "Hartree–Fock": 1.8, "MP2": 0.7, "CCSD(T)": 1.0}, {"member": "Nb", "r²SCAN": -0.8, "LDA": -1.4, "PBE0": -0.8, "ωB97M-V": -0.6, "Hartree–Fock": 0.6, "MP2": -0.7, "CCSD(T)": -0.4}, {"member": "Mo", "r²SCAN": -1.9, "LDA": -2.6, "PBE0": -1.9, "ωB97M-V": -1.8, "Hartree–Fock": -0.5, "MP2": -2.0, "CCSD(T)": -1.6}, {"member": "Tc", "r²SCAN": -3.5, "LDA": -4.0, "PBE0": -3.4, "ωB97M-V": -3.3, "Hartree–Fock": -2.0, "MP2": -3.5, "CCSD(T)": -3.1}, {"member": "Ru", "r²SCAN": -4.9, "LDA": -5.4, "PBE0": -4.9, "ωB97M-V": -4.7, "Hartree–Fock": -3.7, "MP2": -5.0, "CCSD(T)": -4.7}, {"member": "Rh", "r²SCAN": -5.3, "LDA": -5.7, "PBE0": -5.2, "ωB97M-V": -5.1, "Hartree–Fock": -4.4, "MP2": -5.4, "CCSD(T)": -5.1}, {"member": "Pd", "r²SCAN": -4.8, "LDA": -5.1, "PBE0": -4.7, "ωB97M-V": -4.5, "Hartree–Fock": -4.2, "MP2": -4.8, "CCSD(T)": -4.6}, {"member": "Ag", "r²SCAN": -3.3, "LDA": -3.7, "PBE0": -3.3, "ωB97M-V": -3.1, "Hartree–Fock": -2.7, "MP2": -3.3, "CCSD(T)": -3.1}, {"member": "Cd", "r²SCAN": -1.6, "LDA": -1.9, "PBE0": -1.5, "ωB97M-V": -1.3, "Hartree–Fock": -0.9, "MP2": -1.4, "CCSD(T)": -1.3}, {"member": "In", "r²SCAN": -0.2, "LDA": -0.7, "PBE0": -0.2, "ωB97M-V": 0.0, "Hartree–Fock": 0.6, "MP2": -0.2, "CCSD(T)": 0.0}, {"member": "Sn", "r²SCAN": 0.8, "LDA": 0.2, "PBE0": 0.8, "ωB97M-V": 1.0, "Hartree–Fock": 1.8, "MP2": 0.9, "CCSD(T)": 1.1}, {"member": "Sb", "r²SCAN": 2.0, "LDA": 1.4, "PBE0": 2.0, "ωB97M-V": 2.2, "Hartree–Fock": 3.1, "MP2": 2.1, "CCSD(T)": 2.3}, {"member": "Te", "r²SCAN": 2.9, "LDA": 2.3, "PBE0": 2.9, "ωB97M-V": 3.2, "Hartree–Fock": 4.0, "MP2": 3.1, "CCSD(T)": 3.3}, {"member": "I", "r²SCAN": 4.2, "LDA": 3.5, "PBE0": 4.2, "ωB97M-V": 4.5, "Hartree–Fock": 5.4, "MP2": 4.4, "CCSD(T)": 4.7}, {"member": "Xe", "r²SCAN": 6.2, "LDA": 5.5, "PBE0": 6.2, "ωB97M-V": 6.5, "Hartree–Fock": 7.6, "MP2": 6.6, "CCSD(T)": 6.8}, {"member": "Cs", "r²SCAN": 6.3, "LDA": 5.5, "PBE0": 6.3, "ωB97M-V": 6.6, "Hartree–Fock": 7.9, "MP2": 6.7, "CCSD(T)": 7.0}, {"member": "Ba", "r²SCAN": 5.3, "LDA": 4.7, "PBE0": 5.5, "ωB97M-V": 5.8, "Hartree–Fock": 7.2, "MP2": 6.2, "CCSD(T)": 6.4}, {"member": "La", "r²SCAN": 3.3, "LDA": 2.5, "PBE0": 3.4, "ωB97M-V": 3.7, "Hartree–Fock": 5.5, "MP2": 4.1, "CCSD(T)": 4.4}, {"member": "Lu", "r²SCAN": -5.6, "LDA": -6.0, "PBE0": -5.3, "ωB97M-V": -5.1, "Hartree–Fock": -4.1, "MP2": -5.8, "CCSD(T)": -5.1}, {"member": "Hf", "r²SCAN": -5.5, "LDA": -6.0, "PBE0": -5.4, "ωB97M-V": -5.1, "Hartree–Fock": -4.2, "MP2": -5.7, "CCSD(T)": -5.2}, {"member": "Ta", "r²SCAN": -5.9, "LDA": -6.3, "PBE0": -5.7, "ωB97M-V": -5.5, "Hartree–Fock": -4.5, "MP2": -6.0, "CCSD(T)": -5.5}, {"member": "W", "r²SCAN": -6.2, "LDA": -6.7, "PBE0": -6.1, "ωB97M-V": -5.9, "Hartree–Fock": -4.7, "MP2": -6.4, "CCSD(T)": -6.0}, {"member": "Re", "r²SCAN": -6.6, "LDA": -7.1, "PBE0": -6.6, "ωB97M-V": -6.3, "Hartree–Fock": -5.3, "MP2": -6.8, "CCSD(T)": -6.3}, {"member": "Os", "r²SCAN": -7.5, "LDA": -8.0, "PBE0": -7.4, "ωB97M-V": -7.2, "Hartree–Fock": -6.3, "MP2": -7.7, "CCSD(T)": -7.3}, {"member": "Ir", "r²SCAN": -7.5, "LDA": -7.9, "PBE0": -7.5, "ωB97M-V": -7.3, "Hartree–Fock": -6.6}, {"member": "Pt", "r²SCAN": -6.9, "LDA": -7.3, "PBE0": -6.9, "ωB97M-V": -6.7, "Hartree–Fock": -6.2}, {"member": "Au", "r²SCAN": -5.4, "LDA": -5.7, "PBE0": -5.3, "ωB97M-V": -5.2, "Hartree–Fock": -4.7}, {"member": "Hg", "r²SCAN": -3.5, "LDA": -3.8, "PBE0": -3.4, "ωB97M-V": -3.3, "Hartree–Fock": -2.9, "MP2": -3.3, "CCSD(T)": -3.2}, {"member": "Tl", "r²SCAN": -2.2, "LDA": -2.6, "PBE0": -2.2, "ωB97M-V": -2.0, "Hartree–Fock": -1.5, "MP2": -2.1, "CCSD(T)": -1.9}, {"member": "Pb", "r²SCAN": -1.1, "LDA": -1.6, "PBE0": -1.1, "ωB97M-V": -1.0, "Hartree–Fock": -0.2, "MP2": -1.0, "CCSD(T)": -0.8}, {"member": "Bi", "r²SCAN": 0.3, "LDA": -0.4, "PBE0": 0.2, "ωB97M-V": 0.4, "Hartree–Fock": 1.2, "MP2": 0.4, "CCSD(T)": 0.5}], "agreement": {"margin": 0.5, "all methods but Hartree–Fock": {"on_each_member's_sign": {"agree": 60, "disagree": 0, "too_close_to_tell": 10}, "on_each_pair's_order": {"agree": 2192, "disagree": 0, "too_close_to_tell": 223}}, "all methods": {"on_each_member's_sign": {"agree": 56, "disagree": 2, "too_close_to_tell": 12}, "on_each_pair's_order": {"agree": 2151, "disagree": 5, "too_close_to_tell": 259}}, "LDA against r²SCAN": {"on_each_member's_sign": {"agree": 61, "disagree": 0, "too_close_to_tell": 9}, "on_each_pair's_order": {"agree": 2230, "disagree": 0, "too_close_to_tell": 185}, "mean_difference": -0.524, "mean_absolute_difference_as_percent_of_the_mean_size": 13.9, "mean_absolute_difference_in_changes_between_members_as_percent_of_their_mean_size": 3.2}, "PBE0 against r²SCAN": {"on_each_member's_sign": {"agree": 64, "disagree": 0, "too_close_to_tell": 6}, "on_each_pair's_order": {"agree": 2237, "disagree": 0, "too_close_to_tell": 178}, "mean_difference": 0.06, "mean_absolute_difference_as_percent_of_the_mean_size": 2.0, "mean_absolute_difference_in_changes_between_members_as_percent_of_their_mean_size": 1.8}, "ωB97M-V against r²SCAN": {"on_each_member's_sign": {"agree": 65, "disagree": 0, "too_close_to_tell": 5}, "on_each_pair's_order": {"agree": 2231, "disagree": 0, "too_close_to_tell": 184}, "mean_difference": 0.274, "mean_absolute_difference_as_percent_of_the_mean_size": 7.3, "mean_absolute_difference_in_changes_between_members_as_percent_of_their_mean_size": 2.7}, "MP2 against r²SCAN": {"on_each_member's_sign": {"agree": 62, "disagree": 0, "too_close_to_tell": 5}, "on_each_pair's_order": {"agree": 2034, "disagree": 0, "too_close_to_tell": 177}, "mean_difference": 0.163, "mean_absolute_difference_as_percent_of_the_mean_size": 6.7, "mean_absolute_difference_in_changes_between_members_as_percent_of_their_mean_size": 6.1}, "CCSD(T) against r²SCAN": {"on_each_member's_sign": {"agree": 61, "disagree": 0, "too_close_to_tell": 6}, "on_each_pair's_order": {"agree": 2025, "disagree": 0, "too_close_to_tell": 186}, "mean_difference": 0.388, "mean_absolute_difference_as_percent_of_the_mean_size": 10.7, "mean_absolute_difference_in_changes_between_members_as_percent_of_their_mean_size": 4.9}, "Hartree–Fock against r²SCAN": {"on_each_member's_sign": {"agree": 60, "disagree": 1, "too_close_to_tell": 9}, "on_each_pair's_order": {"agree": 2181, "disagree": 2, "too_close_to_tell": 232}, "mean_difference": 1.14, "mean_absolute_difference_as_percent_of_the_mean_size": 30.4, "mean_absolute_difference_in_changes_between_members_as_percent_of_their_mean_size": 9.5}}}, {"quantity": "the closest approach at 1000 eV, in Å", "methods_and_checks": [{"for": ["H", "He", "Li", "Be", "B", "C", "N", "O", "F", "Ne", "Na", "Mg", "Al", "Si", "P", "S", "Cl", "Ar", "K", "Ca", "Sc", "Ti", "V", "Cr", "Mn", "Fe", "Co", "Ni", "Cu", "Zn", "Ga", "Ge", "As", "Se", "Br", "Kr", "Rb", "Sr", "Y", "Zr", "Nb", "Mo", "Ru", "Rh", "Pd", "Ag", "Cd", "In", "Sn", "Sb", "Te", "I", "Xe", "Cs", "Ba", "La", "Lu", "Hf", "Ta", "W", "Re", "Os", "Ir", "Pt", "Au", "Hg", "Tl", "Pb", "Bi"], "about": "All-electron calculations in PySCF, spin-unrestricted, with scalar relativity (spin-free X2C), Gaussian nuclei, density fitting and no spin–orbit coupling. The basis is Dyall's uncontracted all-electron triple-zeta one, to which we added even-tempered diffuse functions, and d and f functions in its gaps. It has no counterpoise correction. Of the functionals, r²SCAN is the main one, and only ωB97M-V has a term for dispersion. At each distance r²SCAN searched the spins and the numbers of filled σ, π, δ and φ orbitals, in the like double-zeta basis, with real orbitals and the symmetry C2v. It moved one electron at a time, tried the neighbouring distances' configurations and orbitals, and tried opposite spins on the two atoms. The other methods ranked up to twelve of its configurations within 2 eV of its lowest, in that basis. Its own lowest few and each of theirs were then run in the triple-zeta basis, where each method gives its lowest. They all start from r²SCAN's orbitals, so they can miss a state that it puts higher or lacks, as where Hartree–Fock would part the two spins further, or slide into another of the same symmetry. No solution's stability was tested, so one may be a saddle point, and too high. For each free atom, up to eight within 2 eV were run in every method. A d-block atom was also run from every high-spin filling of its s and d orbitals, and of their hybrids. Under about 100 eV, Hartree–Fock then made a like search of its own for the pair, and gives the lower of its two results. MP2 and CCSD(T) weren't run on that search's states. The turning point of a head-on collision with that energy in the centre-of-mass frame, by interpolating each method's energies. MP2 and CCSD(T) freeze the inner shells of heavy pairs. Hartree–Fock has no correlation, so it's also tallied apart. Pairs of noble gases missed our check against 26 curves of 14 pairs, which were fitted to the scattering of fast beams between 1954 and 1974, and mostly come from one review (Leonas, Sov. Phys. Usp. 15, 266 (1973)). At the middles of those curves, from 0.4 to 78 eV, r²SCAN's closest approach is off by a mean 5.4% (the mark was 5%, the signed mean is +3.7% and the worst 13%), CCSD(T)'s by 5.4% and the ZBL formula's by 9.7%. In its changes between pairs, of a mean 0.61 Å, r²SCAN is off by 21% (the mark was a third), with the right sign in 219 of the 222 over 0.1 Å. Other pairs are unchecked."}, {"for": ["Tc"], "about": "All-electron calculations in PySCF, spin-unrestricted, with scalar relativity (spin-free X2C), Gaussian nuclei, density fitting and no spin–orbit coupling. The basis is Dyall's uncontracted all-electron triple-zeta one, to which we added even-tempered diffuse functions, and d and f functions in its gaps. It has no counterpoise correction. Of the functionals, r²SCAN is the main one, and only ωB97M-V has a term for dispersion. At each distance r²SCAN searched the spins and the numbers of filled σ, π, δ and φ orbitals, in the like double-zeta basis, with real orbitals and the symmetry C2v. It moved one electron at a time, tried the neighbouring distances' configurations and orbitals, and tried opposite spins on the two atoms. The other methods ranked up to twelve of its configurations within 2 eV of its lowest, in that basis. Its own lowest few and each of theirs were then run in the triple-zeta basis, where each method gives its lowest. They all start from r²SCAN's orbitals, so they can miss a state that it puts higher or lacks, as where Hartree–Fock would part the two spins further, or slide into another of the same symmetry. No solution's stability was tested, so one may be a saddle point, and too high. For each free atom, up to eight within 2 eV were run in every method. A d-block atom was also run from every high-spin filling of its s and d orbitals, and of their hybrids. Under about 100 eV, Hartree–Fock then made a like search of its own for the pair, and gives the lower of its two results. MP2 and CCSD(T) weren't run on that search's states. Since r²SCAN doesn't keep Tc's d⁵s², every method, with MP2 and CCSD(T), was also run under about 15 eV from the free atoms' Hartree–Fock orbitals, with Tc in that state and any spins opposed, and gives its lowest result. The turning point of a head-on collision with that energy in the centre-of-mass frame, by interpolating each method's energies. MP2 and CCSD(T) freeze the inner shells of heavy pairs. Hartree–Fock has no correlation, so it's also tallied apart. Pairs of noble gases missed our check against 26 curves of 14 pairs, which were fitted to the scattering of fast beams between 1954 and 1974, and mostly come from one review (Leonas, Sov. Phys. Usp. 15, 266 (1973)). At the middles of those curves, from 0.4 to 78 eV, r²SCAN's closest approach is off by a mean 5.4% (the mark was 5%, the signed mean is +3.7% and the worst 13%), CCSD(T)'s by 5.4% and the ZBL formula's by 9.7%. In its changes between pairs, of a mean 0.61 Å, r²SCAN is off by 21% (the mark was a third), with the right sign in 219 of the 222 over 0.1 Å. Other pairs are unchecked."}], "members": [{"member": "H", "r²SCAN": 0.177, "LDA": 0.177, "PBE0": 0.177, "ωB97M-V": 0.177, "Hartree–Fock": 0.177, "MP2": 0.177, "CCSD(T)": 0.177}, {"member": "He", "r²SCAN": 0.249, "LDA": 0.249, "PBE0": 0.249, "ωB97M-V": 0.249, "Hartree–Fock": 0.249, "MP2": 0.249, "CCSD(T)": 0.249}, {"member": "Li", "r²SCAN": 0.302, "LDA": 0.302, "PBE0": 0.302, "ωB97M-V": 0.303, "Hartree–Fock": 0.303, "MP2": 0.303, "CCSD(T)": 0.303}, {"member": "Be", "r²SCAN": 0.344, "LDA": 0.343, "PBE0": 0.344, "ωB97M-V": 0.344, "Hartree–Fock": 0.345, "MP2": 0.344, "CCSD(T)": 0.344}, {"member": "B", "r²SCAN": 0.372, "LDA": 0.371, "PBE0": 0.372, "ωB97M-V": 0.372, "Hartree–Fock": 0.373, "MP2": 0.372, "CCSD(T)": 0.372}, {"member": "C", "r²SCAN": 0.393, "LDA": 0.392, "PBE0": 0.393, "ωB97M-V": 0.393, "Hartree–Fock": 0.394, "MP2": 0.393, "CCSD(T)": 0.393}, {"member": "N", "r²SCAN": 0.411, "LDA": 0.41, "PBE0": 0.411, "ωB97M-V": 0.411, "Hartree–Fock": 0.412, "MP2": 0.411, "CCSD(T)": 0.411}, {"member": "O", "r²SCAN": 0.427, "LDA": 0.427, "PBE0": 0.427, "ωB97M-V": 0.428, "Hartree–Fock": 0.428, "MP2": 0.427, "CCSD(T)": 0.428}, {"member": "F", "r²SCAN": 0.444, "LDA": 0.443, "PBE0": 0.444, "ωB97M-V": 0.444, "Hartree–Fock": 0.444, "MP2": 0.444, "CCSD(T)": 0.444}, {"member": "Ne", "r²SCAN": 0.461, "LDA": 0.46, "PBE0": 0.461, "ωB97M-V": 0.461, "Hartree–Fock": 0.462, "MP2": 0.461, "CCSD(T)": 0.461}, {"member": "Na", "r²SCAN": 0.477, "LDA": 0.476, "PBE0": 0.477, "ωB97M-V": 0.477, "Hartree–Fock": 0.478, "MP2": 0.478, "CCSD(T)": 0.478}, {"member": "Mg", "r²SCAN": 0.492, "LDA": 0.491, "PBE0": 0.492, "ωB97M-V": 0.493, "Hartree–Fock": 0.494, "MP2": 0.493, "CCSD(T)": 0.493}, {"member": "Al", "r²SCAN": 0.505, "LDA": 0.504, "PBE0": 0.505, "ωB97M-V": 0.505, "Hartree–Fock": 0.506, "MP2": 0.505, "CCSD(T)": 0.505}, {"member": "Si", "r²SCAN": 0.515, "LDA": 0.513, "PBE0": 0.515, "ωB97M-V": 0.515, "Hartree–Fock": 0.516, "MP2": 0.515, "CCSD(T)": 0.515}, {"member": "P", "r²SCAN": 0.523, "LDA": 0.522, "PBE0": 0.523, "ωB97M-V": 0.523, "Hartree–Fock": 0.524, "MP2": 0.523, "CCSD(T)": 0.523}, {"member": "S", "r²SCAN": 0.529, "LDA": 0.528, "PBE0": 0.529, "ωB97M-V": 0.53, "Hartree–Fock": 0.53, "MP2": 0.53, "CCSD(T)": 0.53}, {"member": "Cl", "r²SCAN": 0.536, "LDA": 0.535, "PBE0": 0.536, "ωB97M-V": 0.536, "Hartree–Fock": 0.537, "MP2": 0.537, "CCSD(T)": 0.537}, {"member": "Ar", "r²SCAN": 0.543, "LDA": 0.542, "PBE0": 0.543, "ωB97M-V": 0.544, "Hartree–Fock": 0.544, "MP2": 0.544, "CCSD(T)": 0.544}, {"member": "K", "r²SCAN": 0.549, "LDA": 0.548, "PBE0": 0.549, "ωB97M-V": 0.55, "Hartree–Fock": 0.551, "MP2": 0.55, "CCSD(T)": 0.55}, {"member": "Ca", "r²SCAN": 0.555, "LDA": 0.554, "PBE0": 0.555, "ωB97M-V": 0.556, "Hartree–Fock": 0.557, "MP2": 0.556, "CCSD(T)": 0.556}, {"member": "Sc", "r²SCAN": 0.56, "LDA": 0.559, "PBE0": 0.56, "ωB97M-V": 0.561, "Hartree–Fock": 0.562, "MP2": 0.561, "CCSD(T)": 0.561}, {"member": "Ti", "r²SCAN": 0.566, "LDA": 0.564, "PBE0": 0.566, "ωB97M-V": 0.566, "Hartree–Fock": 0.567, "MP2": 0.566, "CCSD(T)": 0.566}, {"member": "V", "r²SCAN": 0.57, "LDA": 0.569, "PBE0": 0.57, "ωB97M-V": 0.571, "Hartree–Fock": 0.572, "MP2": 0.57, "CCSD(T)": 0.571}, {"member": "Cr", "r²SCAN": 0.574, "LDA": 0.573, "PBE0": 0.574, "ωB97M-V": 0.575, "Hartree–Fock": 0.576, "MP2": 0.574, "CCSD(T)": 0.575}, {"member": "Mn", "r²SCAN": 0.578, "LDA": 0.577, "PBE0": 0.578, "ωB97M-V": 0.579, "Hartree–Fock": 0.58, "MP2": 0.578, "CCSD(T)": 0.579}, {"member": "Fe", "r²SCAN": 0.582, "LDA": 0.581, "PBE0": 0.582, "ωB97M-V": 0.583, "Hartree–Fock": 0.584, "MP2": 0.582, "CCSD(T)": 0.583}, {"member": "Co", "r²SCAN": 0.587, "LDA": 0.586, "PBE0": 0.587, "ωB97M-V": 0.587, "Hartree–Fock": 0.588, "MP2": 0.588, "CCSD(T)": 0.588}, {"member": "Ni", "r²SCAN": 0.593, "LDA": 0.592, "PBE0": 0.592, "ωB97M-V": 0.593, "Hartree–Fock": 0.593, "MP2": 0.593, "CCSD(T)": 0.593}, {"member": "Cu", "r²SCAN": 0.599, "LDA": 0.598, "PBE0": 0.599, "ωB97M-V": 0.599, "Hartree–Fock": 0.599, "MP2": 0.6, "CCSD(T)": 0.6}, {"member": "Zn", "r²SCAN": 0.605, "LDA": 0.604, "PBE0": 0.605, "ωB97M-V": 0.606, "Hartree–Fock": 0.606, "MP2": 0.606, "CCSD(T)": 0.606}, {"member": "Ga", "r²SCAN": 0.61, "LDA": 0.609, "PBE0": 0.61, "ωB97M-V": 0.61, "Hartree–Fock": 0.611, "MP2": 0.61, "CCSD(T)": 0.61}, {"member": "Ge", "r²SCAN": 0.613, "LDA": 0.612, "PBE0": 0.613, "ωB97M-V": 0.614, "Hartree–Fock": 0.614, "MP2": 0.614, "CCSD(T)": 0.614}, {"member": "As", "r²SCAN": 0.617, "LDA": 0.616, "PBE0": 0.617, "ωB97M-V": 0.617, "Hartree–Fock": 0.618, "MP2": 0.617, "CCSD(T)": 0.617}, {"member": "Se", "r²SCAN": 0.62, "LDA": 0.619, "PBE0": 0.62, "ωB97M-V": 0.621, "Hartree–Fock": 0.621, "MP2": 0.621, "CCSD(T)": 0.621}, {"member": "Br", "r²SCAN": 0.624, "LDA": 0.623, "PBE0": 0.624, "ωB97M-V": 0.625, "Hartree–Fock": 0.625, "MP2": 0.625, "CCSD(T)": 0.625}, {"member": "Kr", "r²SCAN": 0.629, "LDA": 0.628, "PBE0": 0.629, "ωB97M-V": 0.629, "Hartree–Fock": 0.63, "MP2": 0.629, "CCSD(T)": 0.629}, {"member": "Rb", "r²SCAN": 0.633, "LDA": 0.632, "PBE0": 0.633, "ωB97M-V": 0.633, "Hartree–Fock": 0.634, "MP2": 0.633, "CCSD(T)": 0.633}, {"member": "Sr", "r²SCAN": 0.636, "LDA": 0.635, "PBE0": 0.636, "ωB97M-V": 0.637, "Hartree–Fock": 0.638, "MP2": 0.637, "CCSD(T)": 0.637}, {"member": "Y", "r²SCAN": 0.64, "LDA": 0.639, "PBE0": 0.64, "ωB97M-V": 0.64, "Hartree–Fock": 0.641, "MP2": 0.641, "CCSD(T)": 0.641}, {"member": "Zr", "r²SCAN": 0.644, "LDA": 0.642, "PBE0": 0.643, "ωB97M-V": 0.644, "Hartree–Fock": 0.645, "MP2": 0.645, "CCSD(T)": 0.645}, {"member": "Nb", "r²SCAN": 0.647, "LDA": 0.646, "PBE0": 0.647, "ωB97M-V": 0.648, "Hartree–Fock": 0.649, "MP2": 0.648, "CCSD(T)": 0.648}, {"member": "Mo", "r²SCAN": 0.651, "LDA": 0.65, "PBE0": 0.651, "ωB97M-V": 0.651, "Hartree–Fock": 0.653, "MP2": 0.651, "CCSD(T)": 0.652}, {"member": "Tc", "r²SCAN": 0.656, "LDA": 0.654, "PBE0": 0.655, "ωB97M-V": 0.656, "Hartree–Fock": 0.657, "MP2": 0.656, "CCSD(T)": 0.656}, {"member": "Ru", "r²SCAN": 0.66, "LDA": 0.659, "PBE0": 0.66, "ωB97M-V": 0.66, "Hartree–Fock": 0.662, "MP2": 0.66, "CCSD(T)": 0.66}, {"member": "Rh", "r²SCAN": 0.665, "LDA": 0.664, "PBE0": 0.665, "ωB97M-V": 0.665, "Hartree–Fock": 0.667, "MP2": 0.665, "CCSD(T)": 0.666}, {"member": "Pd", "r²SCAN": 0.671, "LDA": 0.67, "PBE0": 0.671, "ωB97M-V": 0.671, "Hartree–Fock": 0.672, "MP2": 0.672, "CCSD(T)": 0.672}, {"member": "Ag", "r²SCAN": 0.677, "LDA": 0.676, "PBE0": 0.677, "ωB97M-V": 0.677, "Hartree–Fock": 0.678, "MP2": 0.678, "CCSD(T)": 0.678}, {"member": "Cd", "r²SCAN": 0.683, "LDA": 0.682, "PBE0": 0.683, "ωB97M-V": 0.683, "Hartree–Fock": 0.684, "MP2": 0.684, "CCSD(T)": 0.684}, {"member": "In", "r²SCAN": 0.688, "LDA": 0.686, "PBE0": 0.688, "ωB97M-V": 0.688, "Hartree–Fock": 0.689, "MP2": 0.688, "CCSD(T)": 0.689}, {"member": "Sn", "r²SCAN": 0.692, "LDA": 0.691, "PBE0": 0.692, "ωB97M-V": 0.692, "Hartree–Fock": 0.694, "MP2": 0.693, "CCSD(T)": 0.693}, {"member": "Sb", "r²SCAN": 0.696, "LDA": 0.695, "PBE0": 0.696, "ωB97M-V": 0.696, "Hartree–Fock": 0.698, "MP2": 0.697, "CCSD(T)": 0.697}, {"member": "Te", "r²SCAN": 0.699, "LDA": 0.698, "PBE0": 0.699, "ωB97M-V": 0.7, "Hartree–Fock": 0.701, "MP2": 0.7, "CCSD(T)": 0.7}, {"member": "I", "r²SCAN": 0.702, "LDA": 0.7, "PBE0": 0.702, "ωB97M-V": 0.702, "Hartree–Fock": 0.704, "MP2": 0.703, "CCSD(T)": 0.703}, {"member": "Xe", "r²SCAN": 0.705, "LDA": 0.703, "PBE0": 0.704, "ωB97M-V": 0.705, "Hartree–Fock": 0.707, "MP2": 0.706, "CCSD(T)": 0.706}, {"member": "Cs", "r²SCAN": 0.705, "LDA": 0.703, "PBE0": 0.705, "ωB97M-V": 0.705, "Hartree–Fock": 0.708, "MP2": 0.706, "CCSD(T)": 0.707}, {"member": "Ba", "r²SCAN": 0.704, "LDA": 0.703, "PBE0": 0.704, "ωB97M-V": 0.705, "Hartree–Fock": 0.707, "MP2": 0.706, "CCSD(T)": 0.706}, {"member": "La", "r²SCAN": 0.702, "LDA": 0.7, "PBE0": 0.702, "ωB97M-V": 0.703, "Hartree–Fock": 0.705, "MP2": 0.704, "CCSD(T)": 0.704}, {"member": "Lu", "r²SCAN": 0.687, "LDA": 0.686, "PBE0": 0.687, "ωB97M-V": 0.687, "Hartree–Fock": 0.687, "MP2": 0.686, "CCSD(T)": 0.687}, {"member": "Hf", "r²SCAN": 0.689, "LDA": 0.688, "PBE0": 0.689, "ωB97M-V": 0.689, "Hartree–Fock": 0.69, "MP2": 0.689, "CCSD(T)": 0.689}, {"member": "Ta", "r²SCAN": 0.692, "LDA": 0.691, "PBE0": 0.692, "ωB97M-V": 0.692, "Hartree–Fock": 0.693, "MP2": 0.692, "CCSD(T)": 0.692}, {"member": "W", "r²SCAN": 0.695, "LDA": 0.694, "PBE0": 0.695, "ωB97M-V": 0.695, "Hartree–Fock": 0.696, "MP2": 0.695, "CCSD(T)": 0.695}, {"member": "Re", "r²SCAN": 0.699, "LDA": 0.698, "PBE0": 0.699, "ωB97M-V": 0.699, "Hartree–Fock": 0.7, "MP2": 0.699, "CCSD(T)": 0.699}, {"member": "Os", "r²SCAN": 0.703, "LDA": 0.701, "PBE0": 0.702, "ωB97M-V": 0.703, "Hartree–Fock": 0.704, "MP2": 0.702, "CCSD(T)": 0.703}, {"member": "Ir", "r²SCAN": 0.707, "LDA": 0.706, "PBE0": 0.707, "ωB97M-V": 0.707, "Hartree–Fock": 0.708}, {"member": "Pt", "r²SCAN": 0.712, "LDA": 0.711, "PBE0": 0.712, "ωB97M-V": 0.712, "Hartree–Fock": 0.713}, {"member": "Au", "r²SCAN": 0.718, "LDA": 0.717, "PBE0": 0.718, "ωB97M-V": 0.718, "Hartree–Fock": 0.719}, {"member": "Hg", "r²SCAN": 0.724, "LDA": 0.723, "PBE0": 0.724, "ωB97M-V": 0.724, "Hartree–Fock": 0.725, "MP2": 0.724, "CCSD(T)": 0.725}, {"member": "Tl", "r²SCAN": 0.729, "LDA": 0.728, "PBE0": 0.729, "ωB97M-V": 0.729, "Hartree–Fock": 0.73, "MP2": 0.729, "CCSD(T)": 0.73}, {"member": "Pb", "r²SCAN": 0.734, "LDA": 0.732, "PBE0": 0.733, "ωB97M-V": 0.734, "Hartree–Fock": 0.735, "MP2": 0.734, "CCSD(T)": 0.734}, {"member": "Bi", "r²SCAN": 0.738, "LDA": 0.737, "PBE0": 0.738, "ωB97M-V": 0.738, "Hartree–Fock": 0.74, "MP2": 0.739, "CCSD(T)": 0.739}], "agreement": {"margin": 0.005, "all methods but Hartree–Fock": {"on_each_member's_sign": {"agree": 70, "disagree": 0}, "on_each_pair's_order": {"agree": 2329, "disagree": 0, "too_close_to_tell": 86}}, "all methods": {"on_each_member's_sign": {"agree": 70, "disagree": 0}, "on_each_pair's_order": {"agree": 2327, "disagree": 0, "too_close_to_tell": 88}}, "LDA against r²SCAN": {"on_each_member's_sign": {"agree": 70, "disagree": 0}, "on_each_pair's_order": {"agree": 2332, "disagree": 0, "too_close_to_tell": 83}, "mean_difference": -0.0011, "mean_absolute_difference_as_percent_of_the_mean_size": 0.2, "mean_absolute_difference_in_changes_between_members_as_percent_of_their_mean_size": 0.3}, "PBE0 against r²SCAN": {"on_each_member's_sign": {"agree": 70, "disagree": 0}, "on_each_pair's_order": {"agree": 2336, "disagree": 0, "too_close_to_tell": 79}, "mean_difference": -8.57e-05, "mean_absolute_difference_as_percent_of_the_mean_size": 0.0, "mean_absolute_difference_in_changes_between_members_as_percent_of_their_mean_size": 0.1}, "ωB97M-V against r²SCAN": {"on_each_member's_sign": {"agree": 70, "disagree": 0}, "on_each_pair's_order": {"agree": 2336, "disagree": 0, "too_close_to_tell": 79}, "mean_difference": 0.0003, "mean_absolute_difference_as_percent_of_the_mean_size": 0.1, "mean_absolute_difference_in_changes_between_members_as_percent_of_their_mean_size": 0.3}, "MP2 against r²SCAN": {"on_each_member's_sign": {"agree": 67, "disagree": 0}, "on_each_pair's_order": {"agree": 2138, "disagree": 0, "too_close_to_tell": 73}, "mean_difference": 0.000463, "mean_absolute_difference_as_percent_of_the_mean_size": 0.1, "mean_absolute_difference_in_changes_between_members_as_percent_of_their_mean_size": 0.5}, "CCSD(T) against r²SCAN": {"on_each_member's_sign": {"agree": 67, "disagree": 0}, "on_each_pair's_order": {"agree": 2139, "disagree": 0, "too_close_to_tell": 72}, "mean_difference": 0.000657, "mean_absolute_difference_as_percent_of_the_mean_size": 0.1, "mean_absolute_difference_in_changes_between_members_as_percent_of_their_mean_size": 0.4}, "Hartree–Fock against r²SCAN": {"on_each_member's_sign": {"agree": 70, "disagree": 0}, "on_each_pair's_order": {"agree": 2335, "disagree": 0, "too_close_to_tell": 80}, "mean_difference": 0.00127, "mean_absolute_difference_as_percent_of_the_mean_size": 0.2, "mean_absolute_difference_in_changes_between_members_as_percent_of_their_mean_size": 0.5}}}]}